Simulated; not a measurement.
{"formula": "ZnSn2O2(PO4)2", "space_group": "Fdd2", "property": "refractive index and optical absorption", "method": {"name": "r²SCAN by independent particles, moved to HSE06's gap, without excitons, local fields, phonons or spin–orbit coupling", "program": "dft", "known_error": "In our tests on 54 crystals with direct gaps over 1.2 eV, it missed the refractive index measured below the gap by 3% on average, while Abbe numbers were about a quarter too high, and absorption near the edge was often only half the measured."}, "notes": ["The remaining notes are on the crystal's structure and ground state.", "The gap in r²SCAN is typically 20 to 30% too narrow, by our tests."], "values": {"refractive_index_at_long_wavelengths": 1.72, "electronic_permittivity": 2.96, "refractive_index_at_589_nm": 1.74, "refractive_index_at_589_nm_by_polarisation": {"along a": 1.76, "along b": 1.74, "along c": 1.73}, "birefringence_at_long_wavelengths": 0.034, "birefringence_at_589_nm": 0.035, "abbe_number": 52, "onset_of_direct_absorption_at_1_per_μm_eV": 5.05, "onset_above_band_gap_eV": 0.35, "onset_of_direct_absorption_at_10_per_μm_eV": 6.21, "direct_absorption_at_589_nm_per_μm": 0, "efficiency_of_an_ideal_solar_cell_0.5_μm_thick_by_direct_absorption_percent": 0.0}, "structure": {"cell": {"a": 12.172, "b": 17.035, "c": 7.22}, "sites": [["Zn", "8a", 0, 0, 0], ["Sn", "16b", 0.1098, 0.1112, 0.3555], ["P", "16b", 0.0029, 0.2901, 0.2173], ["O", "16b", 0.0024, 0.1561, 0.5476], ["O", "16b", 0.0143, 0.4218, 0.7034], ["O", "16b", 0.0259, 0.3399, 0.3888], ["O", "16b", 0.0989, 0.229, 0.1954], ["O", "16b", 0.1034, 0.2585, 0.7362]], "relaxed_in": "r²SCAN", "starting_structure": "a calculated one from the Alexandria database"}, "ground_state": {"method": "r²SCAN", "program": "dft", "energy_above_hull_meV_per_atom": 71, "magnetic_order": "none"}, "notes_on_the_results": {"notes": ["Every transition is moved up by 1.16 eV, which makes the least direct gap 4.72 eV, as in HSE06. That is also its band gap, to within 0.02 eV.", "The transition across r²SCAN's least direct gap, at Γ, is weak: its Kane energy 2|p|²/m is 0.03 eV, as a mean over polarisations (0.00 along a, 0.08 along b and 0.00 along c). The first transition at that point whose mean Kane energy is 1 eV or more lies 1.48 eV higher.", "Direct absorption that is under 1 per μm, but can still matter in a thick piece, begins at the least direct gap of 4.72 eV.", "Some polarisation reaches 1 per μm at 5.02 eV, and at 5.56 eV all of them do, a spread of 0.54 eV. By axis, it is first reached at 5.56 eV along a, 5.02 eV along b and 5.03 eV along c.", "Up to 12 eV, the mean ε₂, smoothed by 0.1 eV, has peaks of 1.5 at 7.1 eV and 3.4 at 11.4 eV.", "The onsets share the error of HSE06's gap. In our tests on crystals other than halides to which it gave 4 to 6 eV, HSE06 missed 14 measured band gaps by 0.4 eV on average, nearly always too narrow, and 28 edges of absorption by as much, either way."]}, "run_times": {"this_property": ["HSE06 single point with band energies (30 atoms, 3×3×3 k-mesh, bands at 5 k-points): 49 s on 16 vCPUs (AMD EPYC).", "r²SCAN single point with independent-particle optics (30 atoms, 48 k-points, 24-point k-mesh for the optics, 194 bands, k·p interpolation between the k-points): 2.0 min on 4 vCPUs (AMD EPYC).", "r²SCAN single point with independent-particle optics (30 atoms, 48 k-points, 1 k-point for the optics, 50 empty bands): 65 s on 4 vCPUs (AMD EPYC).", "Together these used 25 vCPU-minutes."]}}